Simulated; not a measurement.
{"formula": "Ca3N2", "space_group": "R-3c", "property": "Seebeck coefficient against doping and temperature", "of": {"carriers": "electrons"}, "method": {"name": "Boltzmann equation at a constant relaxation time, on r²SCAN's bands with spin–orbit coupling", "program": "The DFT code and BoltzTraP2 26.3.1", "known_error": "In our only tests with gaps over 1 eV in r²SCAN, on three oxides and TiCoSb, whose gaps reach 2.2 eV, it fell short of all 14 measured coefficients, typically by a third."}, "notes": ["BoltzTraP2 interpolated the bands from 139 k-points that symmetry leaves distinct, and misses further points near the edges by about 2 meV.", "Each mass is that of one parabolic band with as many electrons and the same conductivity or Seebeck coefficient. Those are of the electrons alone, and count the undoped crystal's own among them.", "The values without an axis are for grains of all orientations side by side.", "While one sign of carrier conducts, the coefficient depends on how the relaxation time changes with energy, and not on its length. The second set of values has scattering in proportion to the density of states, which in doped crystals missed measurements by more, nearly always falling short, and sometimes had the wrong sign.", "The highest power factor is sought among the dopings of 10¹⁷ to 10²¹ per cm³ that give the coefficient the carriers' own sign, and leave the Fermi level within 0.5 eV of the gap.", "Doping only moves the Fermi level in the static crystal's bands, which is crude at 10²¹ per cm³. Phonon drag and polarons are left out, and whether the crystal can be so doped or so heated isn't calculated.", "The remaining notes are on the crystal's structure and ground state.", "A real form can lie above another if it is made at high pressure or temperature. DFT can also misrank two forms, as r²SCAN puts rutile above anatase, and hcp Co above bcc.", "The gap in r²SCAN is typically 20 to 30% too narrow, by our tests."], "caution": "Some of these results are doubtful; see the notes after them.", "structure": {"cell": {"a": 6.162, "c": 16.507}, "sites": [["Ca", "18e", 0.2991, 0, 0.25], ["N", "12c", 0, 0, 0.1461]], "relaxed_in": "r²SCAN", "starting_structure": "a calculated one from the Materials Project"}, "values": {"net_doping_per_cm3": [1e+18, 1e+19, 1e+20, 1e+21], "seebeck_coefficient_microvolt_per_K": {"300 K": [-340, -158, -45, null], "600 K": [-432, -240, -87, null], "900 K": [-486, -294, -124, null]}, "seebeck_coefficient_with_scattering_by_density_of_states_microvolt_per_K": {"300 K": [-289, -116, -22, null], "600 K": [-378, -189, -47, null], "900 K": [-429, -236, -73, null]}, "seebeck_coefficient_by_axis_microvolt_per_K": {"a": {"300 K": [-341, -158, -45, null], "600 K": [-433, -241, -88, null], "900 K": [-486, -294, -124, null]}, "c": {"300 K": [-340, -158, -45, null], "600 K": [-432, -240, -87, null], "900 K": [-485, -293, -124, null]}}, "conductivity_over_relaxation_time_1e18_per_ohm_m_s": {"300 K": [0.092, 0.89, 7.6, null], "600 K": [0.086, 0.84, 7.4, null], "900 K": [0.081, 0.79, 7.1, null]}, "conductivity_over_relaxation_time_by_axis_1e18_per_ohm_m_s": {"a": {"300 K": [0.075, 0.73, 6.3, null], "600 K": [0.07, 0.69, 6.1, null], "900 K": [0.067, 0.65, 5.9, null]}, "c": {"300 K": [0.12, 1.2, 10, null], "600 K": [0.12, 1.1, 10, null], "900 K": [0.11, 1.1, 9.6, null]}}, "undoped_seebeck_coefficient_microvolt_per_K": {"900 K": -541}, "undoped_seebeck_coefficient_with_scattering_by_density_of_states_microvolt_per_K": {"900 K": -616}, "undoped_seebeck_coefficient_by_axis_microvolt_per_K": {"a": {"900 K": -523}, "c": {"900 K": -564}}, "undoped_conductivity_over_relaxation_time_1e18_per_ohm_m_s": {"900 K": 0.0098}, "undoped_conductivity_over_relaxation_time_by_axis_1e18_per_ohm_m_s": {"a": {"900 K": 0.0082}, "c": {"900 K": 0.013}}, "undoped_carriers_of_each_sign_per_cm3": {"900 K": 1.1e+17}, "fermi_level_above_the_conduction_band_bottom_eV": {"300 K": [-0.03, 0.04, 0.23, null], "600 K": [-0.13, 0.0, 0.22, null], "900 K": [-0.25, -0.06, 0.2, null]}, "conductivity_mass_in_electron_masses": {"300 K": [0.31, 0.32, 0.37, null], "600 K": [0.33, 0.33, 0.38, null], "900 K": [0.35, 0.36, 0.4, null]}, "seebeck_mass_in_electron_masses": {"300 K": [0.3, 0.31, 0.33, null], "600 K": [0.31, 0.31, 0.33, null], "900 K": [0.32, 0.32, 0.34, null]}, "highest_power_factor_over_relaxation_time_1e10_W_per_m_K2_s": {"300 K": 2.3, "600 K": 6.2, "900 K": 11}, "doping_at_that_power_factor_per_cm3": {"300 K": 1e+19, "600 K": 4e+19, "900 K": 8e+19}, "seebeck_coefficient_at_that_power_factor_microvolt_per_K": {"300 K": -135, "600 K": -134, "900 K": -138}, "gap_of_these_bands_eV": 1.22}, "ground_state": {"method": "r²SCAN", "program": "dft", "energy_above_hull_meV_per_atom": 17, "magnetic_order": "none"}, "notes_on_the_results": {"notes": ["The bands have a gap of 1.22 eV, against a gap of 1.22 eV without spin–orbit coupling.", "Within 0.3 eV of their bottom, the conduction bands have minima at Γ (one valley).", "The undoped values hang on the gap, and the coefficient above all on the assumption that electrons and holes have the same relaxation time. At 300 and 600 K the gap is too wide for the sums to give them.", "A null Seebeck coefficient at one doping is where the Fermi level would lie over 0.5 eV beyond the gap, which wasn't calculated.", "The remaining notes are on the crystal's structure and ground state.", "The crystal lies 17 meV per atom above another structure of this formula, one from the Materials Project in space group Ia-3."]}, "run_times": {"this_property": ["r²SCAN+SOC single point with band energies, 3 runs (10 atoms, 4×4×4 k-mesh): from 8 s (bands at 32 k-points) to 16 s (bands at 116 k-points) on 16 vCPUs (AMD EPYC), summing to 32 s.", "BoltzTraP2, band interpolation and Boltzmann transport (10 atoms, 11 bands, 139 irreducible k-points): 6 s on 4 vCPUs (AMD EPYC).", "BoltzTraP2, band interpolation and search for valleys (10 atoms, 11 bands, 139 irreducible k-points): 3 s on 4 vCPUs (AMD EPYC).", "Together these used 9.1 vCPU-minutes."]}}